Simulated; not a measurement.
{"formula": "CaBi2PdO6", "space_group": "R3", "property": "electronic permittivity and Born charges", "method": {"name": "HSE06 perturbation theory, with the ions held, on the structure from r²SCAN", "program": "dft", "known_error": "In our tests of HSE06 on 19 crystals without moments, the electronic permittivity was typically 2% from the measured one, and at worst 35% too low."}, "notes": ["The indices and the reflectance, at normal incidence, hold well below the gap and above the vibrations, and the polarisability is by Clausius and Mossotti's relation. A single permittivity is a mean over directions, and the single index and the reflectance follow from the mean electronic permittivity. The principal indices are listed lowest first, and the birefringence is their spread.", "Tensors have x along a and y in the plane of a and b, and a Born tensor is that of the atom at its site's listed position, with a row for each direction of the field. An element's sites are numbered in the structure's order.", "The structure's stability wasn't tested in HSE06.", "The values leave out spin–orbit coupling.", "The remaining notes are on the crystal's structure and ground state.", "In our tests on compounds of Rh, Ir, Pd, Pt or Au with oxygen or a halogen, the gap in r²SCAN was typically 30 to 50% narrower than HSE06's, which may itself be too wide."], "caution": "Some of these results are doubtful; see the notes after them.", "values": {"electronic_permittivity": 6.05, "refractive_index": 2.46, "principal_refractive_indices": [2.409, 2.483, 2.483], "birefringence": 0.074, "reflectance_below_the_gap": 0.178, "electronic_polarisability_Å3_per_formula_unit": 21.0, "electronic_permittivity_tensor": [[6.17, 0, 0], [0, 6.17, 0], [0, 0, 5.8]], "born_charges_e": [{"site": "Ca", "mean": 2.86, "tensor": [[2.89, 0.43, 0], [-0.43, 2.89, 0], [0, 0, 2.8]]}, {"site": "Bi1", "mean": 4.47, "tensor": [[5.14, -0.54, 0], [0.54, 5.14, 0], [0, 0, 3.14]]}, {"site": "Bi2", "mean": 4.63, "tensor": [[4.23, 0.21, 0], [-0.21, 4.23, 0], [0, 0, 5.42]]}, {"site": "Pd", "mean": 2.83, "tensor": [[2.9, 0.27, 0], [-0.27, 2.9, 0], [0, 0, 2.68]]}, {"site": "O1", "mean": -2.48, "tensor": [[-2.73, -0.22, 0.55], [-0.2, -2.53, -0.86], [0.83, -0.69, -2.17]]}, {"site": "O2", "mean": -2.45, "tensor": [[-1.83, 0.42, -0.43], [0.65, -3.02, -0.24], [-0.43, -0.35, -2.51]]}]}, "structure": {"cell": {"a": 5.8, "c": 14.47}, "sites": [["Ca", "3a", 0, 0, 0], ["Bi", "3a", 0, 0, 0.2189], ["Bi", "3a", 0, 0, 0.7254], ["Pd", "3a", 0, 0, 0.5151], ["O", "9b", 0.0062, 0.4121, 0.7779], ["O", "9b", 0.0457, 0.7636, 0.602]], "relaxed_in": "r²SCAN", "starting_structure": "a calculated one from the Alexandria database"}, "ground_state": {"method": "r²SCAN", "program": "dft", "energy_above_hull_meV_per_atom": 58, "magnetic_order": "none"}, "notes_on_the_results": {"notes": ["Where the gap without exact exchange is narrow or closed, as it is here, HSE06's electronic permittivity can be far off. In our test on PbS, as HSE06 relaxed it, it was 24% too low."]}, "run_times": {"this_property": ["HSE06 single point (10 atoms, 3×3×3 k-mesh): 9 s on 16 vCPUs (Intel Xeon).", "HSE06 DFPT permittivity and Born charges with their ground state (10 atoms, 3×3×3 k-mesh, further k-points of its own for the field's response): 37 s on 16 vCPUs (Intel Xeon).", "Together these used 12 vCPU-minutes."]}}